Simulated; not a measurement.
{"formula": "Na10Co4O9", "space_group": "P-1", "property": "orbital make-up of the electronic states", "method": {"name": "r²SCAN+U (U = 2.3 eV on Co), with Löwdin's projections of the states", "program": "our DFT code", "known_error": "In our tests on eleven compounds of Cr to Ni, VASP's U, which acts on other orbitals than our DFT code's, gave the d states 1 to 9 points more of the valence edge, in one made the lowest empty state another band's, and moved the d states' centre up by up to 0.4 eV and the anion's p down by up to 0.6 in the five where those were compared, while another choice of orbitals often changes a share by 10 to 60% of itself."}, "notes": ["Our DFT code projects the states on free atoms' orbitals, made orthogonal by Löwdin's method, and our own script averages over energy, so counts and shares are approximate.", "A shell's centre is the mean energy of the middle 80% of its filled states, over all its element's atoms, and its marks are the means around their 10% and 90% points. Its count includes its share of the bonds, so a formally empty shell has one too.", "What a shell has below the lowest energy that is counted, as in the 2s bands of N, O and F, is left out, so its count can be short.", "Energies are from the valence-band top, and states are counted down to −12 eV. A shell may have gaps between its marks, so its centre is a mean and needn't be a level. Weight in a distant band can pull a mark far out, and the centre too.", "The U lowers the filled states of the shell that it acts on and raises the empty ones, so these figures depend on its size.", "The shares of the highest filled and the lowest empty state are means over any states that are degenerate with them. Those within 0.3 eV can differ, since a flatter band nearby can outweigh that state.", "The remaining notes are on the crystal's structure and ground state.", "In our tests on oxides, the gap in r²SCAN with a U missed measured ones by 0.5 eV on average, and was about as often too wide as too narrow.", "r²SCAN+U can choose the wrong magnetic order, or give one to a crystal that really has none."], "caution": "Some of these results are doubtful; see the notes after them.", "structure": {"cell": {"a": 8.343, "b": 8.37, "c": 11.277, "alpha": 86.58, "beta": 70.67, "gamma": 61.1}, "sites": [["Na", "2i", 0.0103, 0.1287, 0.355], ["Na", "2i", 0.1107, 0.7187, 0.8747], ["Na", "2i", 0.1401, 0.1744, 0.6169], ["Na", "2i", 0.1535, 0.3865, 0.3862], ["Na", "2i", 0.1739, 0.8434, 0.1296], ["Na", "2i", 0.2585, 0.4728, 0.6181], ["Na", "2i", 0.3451, 0.0818, 0.1273], ["Na", "2i", 0.3777, 0.3331, 0.864], ["Na", "2i", 0.4774, 0.9246, 0.3775], ["Na", "2i", 0.4974, 0.3856, 0.1083], ["Co", "2i", 0.0619, 0.5374, 0.1417], ["Co", "2i", 0.2419, 0.0368, 0.8502], ["Co", "2i", 0.2955, 0.6806, 0.3589], ["Co", "2i", 0.4214, 0.7496, 0.6477], ["O", "2i", 0.0592, 0.3427, 0.2252], ["O", "2i", 0.092, 0.667, 0.4734], ["O", "2i", 0.1582, 0.9368, 0.7468], ["O", "2i", 0.2038, 0.2575, 0.7807], ["O", "2i", 0.2536, 0.5667, 0.0253], ["O", "2i", 0.3112, 0.8712, 0.2729], ["O", "2i", 0.3577, 0.9246, 0.9625], ["O", "2i", 0.3954, 0.21, 0.4673], ["O", "2i", 0.4423, 0.532, 0.7154]], "relaxed_in": "r²SCAN+U (U = 2.3 eV on Co)", "starting_structure": "a measured one from the Crystallography Open Database"}, "values": {"filled_shells": {"Co 3d": {"electrons_per_atom": 7.2, "centre_eV": -3.05, "lower_mark_eV": -5.3, "upper_mark_eV": -0.3}, "O 2p": {"electrons_per_atom": 5.3, "centre_eV": -2.36, "lower_mark_eV": -4.4, "upper_mark_eV": -0.6}}, "shares_within_0.3_eV_of_the_valence_band_top_percent": {"Co 3d": 50, "O 2p": 44, "the rest": 6}, "shares_within_0.3_eV_of_the_conduction_band_bottom_percent": {"Co 3d": 18, "O 2p": 7, "the rest": 75}, "shares_of_the_highest_filled_state_percent": {"O 2p": 50, "Co 3d": 47, "the rest": 2}, "shares_of_the_lowest_empty_state_percent": {"Co 3d": 18, "O 2p": 4, "the rest": 78}}, "ground_state": {"method": "r²SCAN+U", "program": "our DFT code", "energy_above_hull_meV_per_atom": 0, "magnetic_order": "antiferromagnetic"}, "notes_on_the_results": {"notes": ["The rest of the states lies in shells that aren't named, such as most elements' outer s, or in no orbital, as between the atoms. At the conduction-band bottom it is so large that the named shells are a poor description. Most metals' empty p shells aren't projected on, so their neighbours' counts and shares take in part of that weight.", "The remaining notes are on the crystal's structure and ground state.", "The lowest calculated mixture of competing phases rests on the fitted energy of Co, with which that metal's compounds are usually off by 0.1 eV for each of its atoms, and seldom by over 0.3. Alloys and other metal-rich compounds of Co are left out in r²SCAN+U, and one of them might lower the mixture.", "The electrons with a U may settle in several states, and this is the lowest that a search found in this cell."]}, "run_times": {"this_property": ["Our DFT code, r²SCAN+U single point with density of states (92 atoms, 48 k-points, 192-point k-mesh for the density of states, spin-polarised): 40 min on 32 vCPUs (Intel Xeon)."]}}